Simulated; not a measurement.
{"formula": "K2TiSeS2", "space_group": "Cmcm", "property": "electric field gradients and quadrupole couplings", "method": {"name": "r²SCAN+rVV10", "program": "dft", "known_error": "In our tests on 74 crystals, 83 quadrupole couplings of various elements lay typically 10% from the measured ones, and within 25% four times in five, though small ones can be far off."}, "notes": ["The gradients are for atoms at rest. Vzz is the tensor's principal value of largest size. A coupling is the size of eQVzz/h, for the isotope's tabulated quadrupole moment Q (Stone, IAEA, INDC(NDS)-0833, 2021).", "The remaining notes are on the crystal's structure and ground state.", "The gap in r²SCAN+rVV10 is typically 20 to 30% too narrow, by our tests."], "caution": "Some of these results are doubtful; see the notes after them.", "values": {"sites": {"K": {"Vzz_1e21_V_per_m2": 1.51, "asymmetry": 0.96, "isotope": "39K", "quadrupole_coupling_size_MHz": 2.2, "highest_NQR_line_MHz": 1.26}, "Ti": {"Vzz_1e21_V_per_m2": 2.17, "asymmetry": 0.72, "Vzz_axis": "along b (towards a neighbouring Se)", "isotope": "49Ti", "quadrupole_coupling_size_MHz": 13.0, "highest_NQR_line_MHz": 2.63}, "Se": {"Vzz_1e21_V_per_m2": 1.21, "asymmetry": 0.91}, "S": {"Vzz_1e21_V_per_m2": -1.91, "asymmetry": 0.81, "isotope": "33S", "quadrupole_coupling_size_MHz": 3.2, "highest_NQR_line_MHz": 1.77}}}, "structure": {"cell": {"a": 11.48, "b": 8.625, "c": 6.467}, "sites": [["K", "8g", 0.1609, 0.1747, 0.25], ["Ti", "4c", 0, 0.58, 0.25], ["Se", "4c", 0, 0.8517, 0.25], ["S", "8e", 0.3589, 0, 0]], "relaxed_in": "r²SCAN+rVV10", "starting_structure": "a calculated one from the Open Quantum Materials Database"}, "ground_state": {"method": "r²SCAN+rVV10", "program": "dft", "energy_above_hull_meV_per_atom": 0, "magnetic_order": "none"}, "notes_on_the_results": {"notes": ["Where the asymmetry is near 1, Vzz's sign and axis say little.", "The remaining notes are on the crystal's structure and ground state.", "The crystal's relaxation began in space group C2/c with 12 atoms in the primitive cell, and ended within 0.03 Å of the higher symmetry of space group Cmcm."]}, "run_times": {"this_property": ["r²SCAN+rVV10 single point with electric field gradients (12 atoms, 147 k-points): 5 s on 16 vCPUs (AMD EPYC)."]}}